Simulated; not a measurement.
{"formula": "K2USnSe4", "space_group": "P2/m", "property": "magnetic ordering temperature, exchange couplings and magnons", "method": {"name": "r²SCAN+rVV10 fit to collinear orders' energies, with a classical Monte Carlo", "program": "The DFT code and UppASD 6.0.2", "known_error": "Our tests had too few crystals with such spins to give its error."}, "notes": ["The couplings are from the energies of collinear orders, with the relaxed crystal held. 16 runs were made, in cells of up to 32 atoms. The k-meshes have 20 to 48 points.", "The Curie–Weiss temperature is much rougher than an ordering temperature, and can have the wrong sign where couplings compete.", "With the same couplings, quantum spins S would have mean-field and Curie–Weiss temperatures (S + 1)/S times as large as these classical ones.", "The remaining notes are on the crystal's structure and ground state.", "A partly filled 5f shell has several states in r²SCAN, and a calculation can end in one that is up to 0.1 eV per atom above the lowest, with another gap and another ranking of the magnetic orders.", "The ground state's moments on uranium are the spins alone, without the orbital moments that spin–orbit coupling brings. The real moments on uranium, and their order, may be quite different, or they may vanish.", "r²SCAN puts the filled 5f levels of uranium too high and the empty ones too low, so the real gap may be much wider than r²SCAN's.", "With spin–orbit coupling a gap in r²SCAN+rVV10 is usually too narrow, so it needn't be nearer the real one than the gap without.", "r²SCAN+rVV10 can choose the wrong magnetic order, or give one to a crystal that really has none."], "caution": "Some of these results are doubtful; see the notes after them.", "structure": {"cell": {"a": 7.511, "b": 4.288, "c": 7.8, "beta": 107.84}, "sites": [["K", "1a", 0, 0, 0], ["K", "1e", 0.5, 0.5, 0], ["U", "1f", 0, 0.5, 0.5], ["Sn", "1g", 0.5, 0, 0.5], ["Se", "2m", 0.2252, 0, 0.7076], ["Se", "2n", 0.2445, 0.5, 0.2916]], "relaxed_in": "r²SCAN+rVV10", "starting_structure": "a calculated one from the Alexandria database"}, "values": {"neel_temperature_K": null}, "ground_state": {"method": "r²SCAN+rVV10", "program": "dft", "energy_above_hull_meV_per_atom": 6, "magnetic_order": "antiferromagnetic"}, "notes_on_the_results": {"notes": ["Because of the f moments of U, none of the figures below is given as a value.", "They are fitted to E = −Σ J e·e over pairs of unit vectors, so a positive J favours parallel spins. There are 5 couplings, out to 8.6 Å, which take in those of longer bonds. Of the couplings, 1 is too small to tell from none, and taken as none. The fit misses the energies by 0.03 meV per spin, where those energies span 10 meV per spin. The spins are U 2.0 μB, by the orders' net moments. Spin–orbit coupling is left out, and the functional describes the f moments of U badly, so what follows may be far from the truth.", "The chief couplings in meV, each with the first atom's number of such neighbours and how their spins lie: U–U +4.55 (2 at 4.29 Å, parallel), −0.52 (2 at 7.51 Å, opposed), +0.10 (2 at 8.58 Å, parallel), −0.19 (4 at 8.65 Å, opposed).", "All of one atom's couplings add up to: U +11.1 meV. In such a sum each counts as positive where it favours this order. In the model, parallel spins lie 1.8 meV per spin above this order, with the structure held.", "In the model this order is stable against every small turn, so no spiral, canting or other order lies lower.", "In a classical Monte Carlo (UppASD) it orders at 15 K, against 43 K in mean field. In one direction its order has next to no stiffness, since its layers or chains are hardly coupled or since couplings cancel, and a lone layer or chain of such spins never quite orders. So the Monte Carlo's figure is only an estimate: the temperature at which the order spreads across the finite sample that was simulated, or across one of its layers. Whether and where the real crystal orders would depend on its anisotropy and on quantum fluctuations, which are left out. The Curie–Weiss temperature is +29 K for these classical spins.", "Magnons, by UppASD's linear spin-wave theory without anisotropy: their band is 20 meV wide, and long waves travel at 2.9 km/s in the fastest direction. The long waves' speed in the slowest direction couldn't be settled."]}, "run_times": {"this_property": ["r²SCAN+rVV10 single point, 16 runs (spin-polarised): from 15 s (16 atoms, 40 k-points) to 90 s (32 atoms, 20 k-points) on 16 vCPUs (Intel Xeon), summing to 9.4 min.", "UppASD, classical Heisenberg Monte Carlo temperature scan with the model's ground state and spin waves (2 spins and 10 couplings per cell, supercells of some thousands of spins): 20 s on 16 vCPUs (AMD EPYC).", "Together these used 2.6 vCPU-hours."]}}